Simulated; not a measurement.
{"formula": "NH4TlCl4", "space_group": "I4_1/a", "property": "band gap", "method": {"name": "HSE06, without phonons or spin–orbit coupling, but for the values that name the coupling", "program": "dft", "known_error": ""}, "notes": ["The change that spin–orbit coupling makes to the gap is from HSE06 made self-consistent with it."], "structure": {"origin_choice": 2, "cell": {"a": 7.06, "c": 14.838}, "sites": [["Tl", "4a", 0, 0.25, 0.125], ["N", "4b", 0, 0.25, 0.625], ["H", "16f", -0.0471, 0.1415, 0.6651], ["Cl", "16f", 0.1779, 0.0133, 0.2126]], "relaxed_in": "r²SCAN+rVV10", "starting_structure": "a measured one from the Crystallography Open Database"}, "values": {"band_gap_eV": 3.72, "gap_type": "direct", "valence_top_at": "Γ", "conduction_bottom_at": "Γ", "least_direct_gap_eV": 3.72, "band_gap_with_spin_orbit_eV": 3.71, "least_direct_gap_with_spin_orbit_eV": 3.71}, "ground_state": {"method": "r²SCAN+rVV10", "program": "dft", "energy_above_hull_meV_per_atom": 0, "band_gap_eV": 2.79, "band_gap_with_spin_orbit_eV": 2.78, "magnetic_order": "none"}, "run_times": {"this_property": ["HSE06 single point with band energies (20 atoms, 32 k-points, bands at 2 k-points): 19 s on 16 vCPUs (AMD EPYC).", "HSE06 single point (20 atoms, 16 k-points): 10 s on 16 vCPUs (Intel Xeon).", "HSE06+SOC single point (20 atoms, 16 k-points): 45 s on 16 vCPUs (AMD EPYC).", "Together these used 20 vCPU-minutes."]}}